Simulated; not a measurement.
{"material": "Fm-3m PaAs(100) on P4/mmm TiAlN₂(001) [rock salt (100)]", "family": "joints between two conductors", "design": {"substrate": "TiAlN2", "film": "PaAs", "fit": 1}, "method": "One abrupt interface between two stoichiometric slabs in vacuum, at 0 K, with the film strained to the substrate. Indices are on the axes of each space group's standard setting. Each crystal was relaxed beforehand in r²SCAN+rVV10 in VASP. The learned potential PET-MAD ranked its faces and endings, and with D3 chose the arrangement, and but for magnetic metals and some other magnets set the film's thinning and inner displacements and each slab's far face, which DFT holds as they are. r²SCAN+rVV10 in our DFT code (PAW, 480 eV, dipole correction) relaxed up to 6 Å on each side of the interface, and the same atoms of each slab alone, for up to three pairs of endings. The values are those of the pair with the highest work of separation less the cost of its two cuts, which is the potential's less what the bare slabs gain in DFT.", "check_against_measurements": {"summary": "The works were compared with published values for 30 pairs. The 6 pairs of solid elements, whose values rest on estimated surface energies, were 0.27 J/m² off (root mean square), but the 24 of a metal on a carbide, nitride or boride, mostly measured as liquid drops and then raised by 28% (the median by which the solid metals' calculated surface energies exceed their liquids' measured surface tensions), were 1.3 J/m² too high on average, and their differences hardly beat predicting none (1.15 against 1.26 J/m²). The work functions of 41 faces, nearly all of elements, were 0.31 eV off, and 0.11 eV too low on average. Works between other compounds, and the distance, are unchecked. About a fifth of the library was added after this comparison: most of its magnets, ordered alloys and semimetals, every crystal of over 24 atoms, and those with Pr, Nd or a noble gas.", "properties": {"work of separation": {"bar": "missed, with an error in a change of 1.18 J/m², against a bar of 0.45 and 1.44 for predicting no change", "least_change_taken_as_resolved": "1.45 J/m²"}, "contact potential": {"bar": "missed, with an error in a change of 0.41 eV, against a bar of 0.30 and 0.82 for predicting no change", "least_change_taken_as_resolved": "0.45 eV"}}}, "warnings": ["Under this face, TiAlN₂'s ordered cell has planes with unlike shares of Al and Ti, where a random alloy's are alike. So its bare levels and the values belong to this ordering and ending, and needn't be the alloy's.", "TiAlN₂ is a small ordered cell, which stands for a crystal whose mixed atoms are usually disordered.", "Nothing tests how far the two crystals would react in time, or whether this interface could be grown. Other faces, endings or oxygen contents can give very different values."], "substrate": {"formula": "TiAlN2", "space_group": "P4/mmm", "lattice_lengths_A": [2.923, 2.923, 4.207], "face": "(001)", "cells_in_the_ending": 1, "outer_planes_before_relaxing": "TiN, AlN at 2.1 Å", "on_the_relaxed_bare_face": "each element's outermost atom lies at a depth of 0.0 Å for N, 0.0 Å for Ti and 2.1 Å for Al", "bare_work_function_eV": 1.64}, "film": {"formula": "PaAs", "space_group": "Fm-3m", "lattice_lengths_A": [5.767, 5.767, 5.767], "face": "(100)", "cells_in_the_ending": 1, "outer_planes_before_relaxing": "PaAs, PaAs at 2.9 Å", "on_the_relaxed_bare_face": "each element's outermost atom lies at a depth of 0.0 Å for As and 0.4 Å for Pa", "note": "The lattice lengths are the unstrained crystal's, and the bare levels the strained film's.", "bare_work_function_eV": 3.29}, "fit": "1 cell of PaAs(100) on 2 of TiAlN₂(001), with [01-1] along [110], in 17.1 Å² and 32 atoms; the film is strained by +1.4% and +1.4% in the plane and −0.3% along its normal", "values": {"work_of_separation_J_per_m2": 2.29, "shortest_distance_across_A": 2.63, "contact_potential_eV": 1.65}, "standard_errors": {}, "definitions": {"work_of_separation_J_per_m2": "The energy to part the interface into two relaxed slabs, with the film still strained.", "shortest_distance_across_A": "The shortest distance between an atom of the substrate and one of the film.", "contact_potential_eV": "The film's work function less the substrate's, on the bare faces that join."}, "search": ["the learned potential PET-MAD, with D3's dispersion, relaxed 32 placings of 2 pairs of endings, and has a work of separation of 1.91 J/m² for this one", "TiAlN₂ ends, before relaxing and in one cell of its face, in TiN, AlN at 2.1 Å", "PaAs ends, before relaxing and in one cell of its face, in PaAs, PaAs at 2.9 Å", "TiAlN₂'s indices are on its ordered cell's axes, and its (001) is the (100) face of its parent rock salt"], "other_endings": ["in the same DFT with TiAlN₂ ending in AlN, TiN at 2.1 Å, which ranks 0.63 J/m² behind: contact potential +0.74 eV and work of separation 1.65 J/m², with a bare work function of 2.56 eV for TiAlN₂ and Pa–N nearest across (its joined cell's furthest atom, of N, moved 0.16 Å)"], "bonding": "shortest distance across 2.63 Å (Pa–N, the film's atom first); contacts within 1.17 times their covalent radii and 0.7 Å of both atoms' shortest: Pa–N 5.9 per nm² at 2.63 Å, As–Ti 23.4 per nm² at 3.15 Å, Pa–Ti 23.4 per nm² at 3.26–3.27 Å", "structure": {"cell_A": [[2.923, 2.923, 0.0], [-2.923, 2.923, 0.0], [0.0, 0.0, 35.84]], "symbols": "Al N Ti N Al N Ti N Al N Ti N Al N Ti N Al N Ti N Al N Ti N Pa As Pa As Pa As Pa As", "substrate_atoms": 24, "positions_from_the_learned_potential_A": [[-0.0, 0.0, 7.1], [1.46, 1.46, 7.02], [1.46, 1.46, 9.18], [2.92, 2.92, 9.18], [0.0, 0.0, 11.26], [1.46, 1.46, 11.26], [-1.46, 4.38, 13.36], [0.0, 5.85, 13.32], [-2.92, 2.92, 15.51], [-1.46, 4.38, 15.4], [-1.46, 4.38, 17.64], [0.0, 5.84, 17.59], [-0.0, 2.93, 7.1], [1.46, 4.39, 7.02], [1.46, 4.38, 9.18], [-0.0, 2.92, 9.18], [-0.0, 2.92, 11.26], [1.46, 4.39, 11.26], [1.46, 4.38, 13.36], [0.0, 2.92, 13.31], [0.0, 2.92, 15.38], [1.46, 4.38, 15.41], [-1.46, 1.46, 17.64], [0.0, 2.92, 17.23], [0.03, 2.91, 28.47], [-2.9, 2.9, 28.82], [-2.89, 2.93, 25.84], [0.03, 2.93, 25.75], [0.03, 2.92, 22.88], [-2.9, 2.93, 23.03], [0.01, 5.83, 20.21], [0.01, 2.9, 19.94]], "relaxed_positions_A": [[-0.0, 0.0, 7.1], [1.46, 1.46, 7.02], [1.46, 1.46, 9.18], [2.92, 2.92, 9.18], [0.0, 0.0, 11.26], [1.46, 1.46, 11.26], [-1.46, 4.38, 13.38], [0.0, 5.85, 13.33], [-2.92, 2.92, 15.58], [-1.46, 4.38, 15.44], [-1.46, 4.38, 17.71], [0.0, 5.85, 17.61], [-0.0, 2.93, 7.1], [1.46, 4.39, 7.02], [1.46, 4.38, 9.18], [-0.0, 2.92, 9.18], [0.0, 2.92, 11.26], [1.46, 4.39, 11.26], [1.46, 4.38, 13.38], [0.0, 2.92, 13.34], [0.0, 2.92, 15.47], [1.46, 4.38, 15.44], [-1.46, 1.46, 17.71], [0.0, 2.92, 17.34], [0.01, 2.89, 28.59], [-2.92, 2.88, 28.94], [-2.91, 2.91, 25.96], [0.01, 2.91, 25.86], [0.01, 2.92, 23.0], [-2.91, 2.92, 23.1], [0.01, 5.84, 20.24], [0.01, 2.92, 20.08]], "largest_force_eV_per_A": 0.064}, "run_times": ["structure search with the learned potential PET-MAD and D3 (32 atoms): 98 s on 16 vCPUs (AMD EPYC).", "r²SCAN+rVV10 relaxation of a slab in our DFT code, 3 runs (8 to 32 atoms): 62 to 422 s each on 16 vCPUs (Intel Xeon).", "r²SCAN+rVV10 single point of a slab in our DFT code, 3 runs (8 to 32 atoms): 31 to 116 s each on 16 vCPUs (AMD EPYC).", "r²SCAN+rVV10 relaxation of a slab in our DFT code, 2 runs (24 atoms): 34 to 43 s each on 16 vCPUs (AMD EPYC, Intel Xeon).", "r²SCAN+rVV10 single point of a slab in our DFT code, 2 runs (24 atoms): 10 to 15 s each on 16 vCPUs (AMD EPYC)."]}